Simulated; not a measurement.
{"formula": "Ni3Ge2", "space_group": "Pmma", "property": "electron–phonon coupling and superconductivity", "method": {"name": "Harmonic phonons and their coupling to the electrons by linear response in r²SCAN, without spin–orbit coupling, and then the isotropic Eliashberg equations, with an assumed μ* of 0.13, the conventional value (arXiv:cond-mat/9604124), which we take at the phonons' root mean square energy", "program": "dft", "known_error": "In our tests on 39 superconductors it gave 0.3 to 5.5 times the measured transition temperature, and typically 1.3 times, on 20 its λ was typically 1.5 times the value inferred from experiment, and a few metals that hardly superconduct, or don't, got transitions of up to 12 K."}, "notes": ["The mesh of phonons stands for a supercell 11 Å wide. The electrons' smearing of 0.4 eV, with which the phonons were calculated, can hide a weak charge-density wave. For the sums over the Fermi surface, the phonons and their coupling were interpolated onto a much denser mesh.", "A transition temperature of zero means that none was found down to 0.1 K."], "caution": "Some of these results are doubtful; see the notes after them.", "values": {"electron_phonon_coupling_lambda": 0.32, "lambda_by_the_element_that_moves": {"Ni": 0.18, "Ge": 0.14}, "three_lowest_branches_share_of_lambda_percent": 32, "most_strongly_coupled_share_of_the_zone_that_gives_half_of_lambda_percent": 40, "superconducting_temperature_K": 0.0, "superconducting_temperature_at_other_mu_star_K": {"0.10": 0.11, "0.16": 0}, "superconducting_temperature_anisotropic_K": 0.0, "sommerfeld_coefficient_with_phonon_enhancement_mJ_per_K2_per_mol_of_formula_units": 7.7, "states_of_both_spins_at_fermi_level_per_eV_per_atom": 0.5, "plasma_energy_eV": 4.2, "root_mean_square_fermi_speed_1e6_m_per_s": 0.41, "coupling_weighted_logarithmic_mean_phonon_energy_meV": 13, "coupling_weighted_root_mean_square_phonon_energy_meV": 18, "lambda_times_mean_square_phonon_energy_meV2": 99, "phonon_energy_below_which_half_of_lambda_lies_meV": 14, "highest_phonon_energy_meV": 44}, "structure": {"cell": {"a": 4.941, "b": 3.787, "c": 6.688}, "sites": [["Ni", "2a", 0, 0, 0], ["Ni", "2d", 0, 0.5, 0.5], ["Ni", "2e", 0.25, 0, 0.3291], ["Ge", "2e", 0.25, 0, 0.6796], ["Ge", "2f", 0.25, 0.5, 0.129]], "relaxed_in": "r²SCAN", "starting_structure": "a calculated one from the Open Quantum Materials Database"}, "ground_state": {"method": "r²SCAN", "program": "dft", "energy_above_hull_meV_per_atom": 10, "magnetic_order": "none"}, "notes_on_the_results": {"notes": ["With an eighth of the points on the mesh for the Fermi surface, λ comes out within 1%. The full mesh's density of states is within 3% of the converged one. The phonons' own mesh wasn't refined. At q = (0, 0, 0.5), q = (0, 0.5, 0), q = (0, 0.5, 0.5), q = (0.5, 0, 0.5), q = (0.5, 0.5, 0) and q = (0.5, 0.5, 0.5) in the reciprocal axes of the cell that is given, where a distortion would double the primitive cell, the phonons are merely interpolated, so an instability there could be missed.", "The remaining notes are on the crystal's structure and ground state.", "The crystal lies 10 meV per atom above another structure of this formula, one built by analogy with a form of Ni₃Sn₂, in space group Pnma."]}, "run_times": {"this_property": ["r²SCAN single point, 2 runs (10 atoms): 7 s (72 k-points) and 64 s (700 k-points) on 4 vCPUs (Intel Xeon).", "r²SCAN relaxation (10 atoms, 280 k-points, 2 steps): 11 s on 16 vCPUs (Intel Xeon).", "r²SCAN DFPT electron–phonon coupling with its ground state, Boltzmann resistivity and Eliashberg equations (10 atoms, 324 k-points, 12-point q-mesh, 6,144-point fine k- and q-mesh): 78 min on 60 vCPUs (Intel Xeon).", "Together these used 78 vCPU-hours."]}}